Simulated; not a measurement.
{"formula": "TeO2", "space_group": "P4_12_12", "property": "a dopant's or impurity's charge states, levels and formation energy", "of": {"defect": "interstitial Ag"}, "series": ["Guests between the atoms in TeO2 (P4_12_12)", "Ag between the atoms in different crystals"], "results": {"r²SCAN": {"method": {"name": "r²SCAN supercell at one k-point, searched from several starting structures in PBEsol, corrected for its size, and set against HSE06's band edges, with the energies of the states that are stable or nearly so from a larger supercell of 96 atoms", "program": "VASP 6.6.1 for the supercells and the alignment of the band edges, and our DFT code for the host's permittivities, gap in HSE06 and competing phases, with our own scripts for the search, the relaxations and the size correction", "known_error": "As it's run here, against 10 measured levels of interstitials (all in Si or Ge), this method was 0.08 eV off on average, or 7% of the gap (18% at worst), where guessing mid-gap is 27% off. Any that it didn't find in the gap (2) count as at its edge. That passed our mark. As it's run here, against 33 measured levels of 4d and 5d metals on a site (21 in Si or Ge), this method was 0.18 eV off on average, or 14% of the gap (35% at worst), and mostly too high, where guessing mid-gap is 26% off. Any that it didn't find in the gap (5) count as at its edge. That passed our mark. The tests of the method as it's run here weren't blind: the calculation, and our rules for which values count, were refined after results on those cases had been seen, though nothing was fitted to them. Formation energies were checked only for 8 interstitial 3d metals in Si, and were 0.43 eV (16%) from measured ones on average, and mostly too low.", "formation_energies": "They are VASP's, all lowered by 0.04 eV, which is our DFT code's difference from it on single points at a charge of +1, each with its own elements. That is because VASP's PAW files here are lighter."}, "values": {"host_band_gap_in_HSE06_eV": 4.17, "stable_charges": [3, 2, 1, -1], "transition_levels": [{"charges": "+3/+2", "above_valence_band_eV": 0.46, "below_conduction_band_eV": 3.71}, {"charges": "+2/+1", "above_valence_band_eV": 0.8, "below_conduction_band_eV": 3.37}, {"charges": "+1/-1", "above_valence_band_eV": 2.71, "below_conduction_band_eV": 1.46}], "formation_energy_with_fermi_level_at_valence_band_top_eV": {"+3": -1.33, "+2": -0.87, "+1": -0.07, "0": 3.13, "-1": 5.34}, "formation_energy_with_fermi_level_in_mid_gap_eV": 2.01, "growth_for_these_energies": {"favours_the_defect": "most", "chemical_potentials_from_elements_at_0_K_eV": {"Ag": 0.0}, "in_equilibrium_with": ["elemental Ag"]}, "unpaired_electrons": {"+3": 0, "+2": 1, "+1": 0, "-1": 0}, "capture_of_a_carrier": {"charge_before": 2, "captures": "electron", "zero_phonon_line_eV": 3.37, "relaxation_energy_eV": 1.09, "mean_phonon_energy_meV": null, "huang_rhys_factor": null, "classical_barrier_to_nonradiative_capture_eV": null, "emission_peak_if_radiative_eV": 2.28, "emission_width_at_300_K_eV": null}}, "bader_charges": {"method": "Bader's partition of r²SCAN's density in our DFT code, on VASP's structures and spins, in units of e. They are usually much smaller than formal charges.", "by_the_cell's_charge": {"+3": {"guest": 1.02, "nearest_neighbours": [{"element": "O", "count": 3, "mean_charge": -1.06, "in_the_perfect_crystal": -1.24}]}, "+2": {"guest": 0.88, "nearest_neighbours": [{"element": "O", "count": 3, "mean_charge": -1.12, "in_the_perfect_crystal": -1.24}]}, "+1": {"guest": 0.62, "nearest_neighbours": [{"element": "Te", "count": 2, "mean_charge": 2.42, "in_the_perfect_crystal": 2.48}, {"element": "O", "count": 4, "mean_charge": -1.21, "in_the_perfect_crystal": -1.24}]}, "−1": {"guest": 0.49, "nearest_neighbours": [{"element": "Te", "count": 1, "mean_charge": 1.42, "in_the_perfect_crystal": 2.48}, {"element": "O", "count": 4, "mean_charge": -1.23, "in_the_perfect_crystal": -1.24}]}}}, "second_code": {"method": "Our DFT code repeated the stable states in r²SCAN as single points on VASP's structures and spins, with its own PAW files and its own energies of the elements. It then searched each for a lower electronic state, with the spin free and the atoms held. The structures, the band edges, any change in a larger supercell and any hydrogen-like estimate are taken from the first calculation, so those aren't checked.", "levels_above_valence_band": {"(+3/+2)": {"VASP_eV": 0.46, "dft_eV": 0.48, "difference_as_percent_of_the_gap": 0.5}, "(+2/+1)": {"VASP_eV": 0.8, "dft_eV": 0.82, "difference_as_percent_of_the_gap": 0.6}, "(+1/−1)": {"VASP_eV": 2.71, "dft_eV": 2.75, "difference_as_percent_of_the_gap": 1.0}}, "formation_energy_from_the_elements_in_mid_gap": {"VASP_eV": 2.04, "dft_eV": 2.01, "difference_as_percent": -1.7}, "search_by_charge": {"+3": "It found no state more than 0.05 eV lower.", "+2": "It found no state more than 0.05 eV lower.", "+1": "It found no state more than 0.05 eV lower.", "−1": "It found no state more than 0.05 eV lower."}}, "g0w0": {"method": "Our DFT code ran G₀W₀ from r²SCAN, without spin–orbit coupling, on the host's own cell, with a k-mesh of 3×3×2, and on the defect's closed shells, with the supercell's 48 sites and one k-point. A closed shell's quasiparticle gives the level with the atoms held, and our own code corrects that for the cell's size, taking its charge as a point. VASP's energy of the relaxation that follows is added where an electron leaves, and subtracted where one arrives. A level that takes several electrons at once is the mean of its steps. These levels weren't converged in the cell's size or checked against measurements, and a d or f level can depend strongly on the functional from which G₀W₀ starts.", "host's_gap_eV": 4.62, "levels": {"(+3/+2)": {"r²SCAN's_level_as_percent_of_HSE06's_gap": 11, "G₀W₀'s_level_above_its_valence_band_eV": 0.35, "as_percent_of_its_gap": 7, "steps": [{"from_charge": 3, "to_charge": 2, "G₀W₀'s_level_with_the_atoms_held_eV": 1.1, "r²SCAN's_relaxation_energy_eV": 0.64, "change_in_a_larger_supercell_eV": -0.12}]}, "(+2/+1)": {"r²SCAN's_level_as_percent_of_HSE06's_gap": 19, "G₀W₀'s_level_above_its_valence_band_eV": 0.53, "as_percent_of_its_gap": 11, "steps": [{"from_charge": 1, "to_charge": 2, "G₀W₀'s_level_with_the_atoms_held_eV": -0.08, "r²SCAN's_relaxation_energy_eV": 0.63, "change_in_a_larger_supercell_eV": -0.02}]}, "(+1/−1)": {"r²SCAN's_level_as_percent_of_HSE06's_gap": 65, "no_value_in_G₀W₀": "Some of the charge went to a band."}}}}, "HSE06": {"method": {"name": "HSE06 supercell at one k-point, with the atoms relaxed from where r²SCAN left them after a search in PBEsol, and corrected for its size, with r²SCAN's changes of energy in a larger supercell of 96 atoms", "program": "Our DFT code, after the semilocal runs in VASP 6.6.1, with our own scripts for the search, the relaxations and the size correction", "known_error": "As it's run here, against 9 measured levels of interstitials (all in Si or Ge), this method was 0.13 eV off on average, or 12% of the gap (28% at worst), where guessing mid-gap is 26% off. Any that it didn't find in the gap (2) count as at its edge. That missed our pass mark, since it lacked over a fifth of the levels. It gave no value for 1 more. As it's run here, against 33 measured levels of 4d and 5d metals on a site (21 in Si or Ge), this method was 0.12 eV off on average, or 10% of the gap (32% at worst), and mostly too high, where guessing mid-gap is 26% off. Any that it didn't find in the gap (6) count as at its edge. That passed our mark. The tests of the method as it's run here weren't blind: the calculation, and our rules for which values count, were refined after results on those cases had been seen, though nothing was fitted to them."}, "values": {"host_band_gap_eV": 4.2, "stable_charges": [3, 2, 1, -1], "transition_levels": [{"charges": "+3/+2", "above_valence_band_eV": 0.1, "below_conduction_band_eV": 4.1}, {"charges": "+2/+1", "above_valence_band_eV": 0.52, "below_conduction_band_eV": 3.67}, {"charges": "+1/-1", "above_valence_band_eV": 2.63, "below_conduction_band_eV": 1.57}], "capture_of_a_carrier": {"charge_before": 2, "captures": "electron", "zero_phonon_line_eV": 3.67, "relaxation_energy_eV": 1.21, "mean_phonon_energy_meV": null, "huang_rhys_factor": null, "classical_barrier_to_nonradiative_capture_eV": null, "emission_peak_if_radiative_eV": 2.46, "emission_width_at_300_K_eV": null}}}, "DD-RSH-CAM": {"method": {"name": "DD-RSH-CAM supercell at one k-point, with the atoms relaxed from where r²SCAN left them after a search in PBEsol, and corrected for its size, with r²SCAN's changes of energy in a larger supercell of 96 atoms", "program": "Our DFT code, after the semilocal runs in VASP 6.6.1, with our own scripts for the search, the relaxations and the size correction", "known_error": "As it's run here, against 9 measured levels of interstitials (all in Si or Ge), this method was 0.23 eV off on average, or 20% of the gap (54% at worst), and mostly too high, where guessing mid-gap is 26% off. Any that it didn't find in the gap (2) count as at its edge. That missed our pass mark, since it lacked over a fifth of the levels. It gave no value for 1 more. As it's run here, against 31 measured levels of 4d and 5d metals on a site (21 in Si or Ge), this method was 0.17 eV off on average, or 13% of the gap (32% at worst), and mostly too high, where guessing mid-gap is 25% off. Any that it didn't find in the gap (6) count as at its edge. That passed our mark. It gave no value for 2 more. The tests of the method as it's run here weren't blind: the calculation, and our rules for which values count, were refined after results on those cases had been seen, though nothing was fitted to them."}, "values": {"host_band_gap_eV": 4.97, "stable_charges": [3, 2, 1, -1], "transition_levels": [{"charges": "+3/+2", "above_valence_band_eV": 0.13, "below_conduction_band_eV": 4.84}, {"charges": "+2/+1", "above_valence_band_eV": 0.72, "below_conduction_band_eV": 4.25}, {"charges": "+1/-1", "above_valence_band_eV": 3.14, "below_conduction_band_eV": 1.83}], "capture_of_a_carrier": {"charge_before": 2, "captures": "electron", "zero_phonon_line_eV": 4.25, "relaxation_energy_eV": 1.42, "mean_phonon_energy_meV": null, "huang_rhys_factor": null, "classical_barrier_to_nonradiative_capture_eV": null, "emission_peak_if_radiative_eV": 2.83, "emission_width_at_300_K_eV": null}}}}, "agreement": "The functionals r²SCAN, HSE06 and DD-RSH-CAM agree that this defect can turn positive (a donor level) or negative (an acceptor level), and that it is stable at a charge of +3, +2, +1 and −1. A level counts here however deep it is, and needn't dope the crystal. Of the levels that can be compared, (+3/+2) differs most: r²SCAN, HSE06 and DD-RSH-CAM put it 11%, 2% and 3% of the way up their gaps, and differ by 9% of the gap. These results aren't independent: the hybrids start from r²SCAN's structures and spins, or from each other's, and try no other charge, and r²SCAN takes HSE06's band edges.", "formation_energy_from_the_elements_in_mid_gap": {"about": "The guest comes from its element at 0 K, and any atom that it replaces returns to its own, so no compound limits their chemical potentials. The Fermi level is in the middle of HSE06's gap, and each method has its own lowest charge there. The elements have r²SCAN's structures and magnetic orders in each method, but for weak moments and moves worth under 0.05 eV, and any change that r²SCAN found in a larger supercell is added in each. Unless it's noted otherwise, the r²SCAN and rev-vdW-DF2 values are VASP's, shifted by our DFT code's difference from it on single points in r²SCAN. The HSE06 value comes from the same code and supercells as its levels, with no dispersion forces. The rev-vdW-DF2 value comes from single points in VASP on r²SCAN's structures and spins, at each charge within 0.5 eV of the lowest in r²SCAN. HSE06's and rev-vdW-DF2's formation energies haven't been checked against measurements.", "r²SCAN": {"program": "VASP, shifted towards our DFT code", "charge": 1, "energy_eV": 2.01}, "HSE06": {"program": "our DFT code", "charge": 1, "energy_eV": 2.24, "by_charge_with_fermi_level_at_valence_band_top_eV": {"+3": -0.48, "+2": -0.38, "+1": 0.14, "−1": 5.39}}, "rev-vdW-DF2": {"program": "VASP, shifted towards our DFT code", "charge": 1, "energy_eV": 2.06}, "agreement": {"on_the_sign": "they agree", "spread_eV": 0.23, "spread_as_percent_of_the_mean_size": 11}}, "explaining_quantities": {"about": "These are for the first supercell, and the charges that came out stable, except those whose energy is only an estimate. Each functional relaxes from the last one's structure, and stops once it's predicted to gain under 8 meV more (16 in r²SCAN, after its first step), so distances may be a few hundredths of an Å off its own minimum, or still the last one's. One k-point can split bonds that should be equal, by as much as 6% for a soft centre in a narrow gap, and so a splitting of that size doesn't show a real distortion. A guest's move off its site may be false too. Orbitals are Kohn–Sham ones at the supercell's one k-point, which misses the band edges, and count from that functional's own valence-band top with no correction for the cell's charge, so they aren't transition levels. The nearest atoms needn't all be bonded.", "host_band_edges_on_r²SCAN's_structure_with_the_mean_potentials_aligned": {"r²SCAN": {"valence_band_top_eV": 0.0, "conduction_band_bottom_eV": 3.41}, "HSE06": {"valence_band_top_eV": -0.56, "conduction_band_bottom_eV": 3.61}}, "host_static_permittivity_in_r²SCAN_principal_values": [19.5, 19.5, 24.2], "r²SCAN": {"moments_and_shares": "within VASP's atomic spheres", "by_charge": {"+3": {"nearest_atoms_Å": {"O": [1.98, 2.01, 2.02], "Te": [2.58]}, "largest_move_of_a_host_atom_Å": 0.43, "the_cell's_moment_μB": 0, "highest_filled_orbital": {"eV": -0.05, "percent_on_the_guest": 0}, "lowest_empty_orbital": {"eV": 0.6, "percent_on_the_guest": 34}}, "+2": {"nearest_atoms_Å": {"O": [2.07, 2.08, 2.13], "Te": [2.6]}, "largest_move_of_a_host_atom_Å": 0.47, "the_cell's_moment_μB": 1, "moment_on_the_guest_μB": 0.35, "highest_filled_orbital": {"eV": 0.22, "percent_on_the_guest": 30}, "lowest_empty_orbital": {"eV": 0.94, "percent_on_the_guest": 42}}, "+1": {"nearest_atoms_Å": {"O": [2.26, 2.26, 2.28, 2.45, 2.77], "Te": [2.66, 2.68]}, "largest_move_of_a_host_atom_Å": 0.36, "the_cell's_moment_μB": 0, "highest_filled_orbital": {"eV": 0.21, "percent_on_the_guest": 35}, "lowest_empty_orbital": {"eV": 3.55, "percent_on_the_guest": 8}}, "-1": {"nearest_atoms_Å": {"O": [2.21, 2.5, 2.59, 2.65, 2.7], "Te": [2.54]}, "largest_move_of_a_host_atom_Å": 0.8, "the_cell's_moment_μB": 0, "highest_filled_orbital": {"eV": 1.29, "percent_on_the_guest": 26}, "lowest_empty_orbital": {"eV": 3.39, "percent_on_the_guest": 1}}}}, "HSE06": {"moments_and_shares": "Hirshfeld's and Voronoi's, in our DFT code", "by_charge": {"+3": {"nearest_atoms_Å": {"O": [1.95, 1.97, 1.99], "Te": [2.58]}, "largest_move_of_a_host_atom_Å": 0.44, "the_cell's_moment_μB": 0, "highest_filled_orbital": {"eV": -0.09, "percent_on_the_guest": 0}, "lowest_empty_orbital": {"eV": 1.37, "percent_on_the_guest": 32}}, "+2": {"nearest_atoms_Å": {"O": [2.05, 2.06, 2.11], "Te": [2.63]}, "largest_move_of_a_host_atom_Å": 0.46, "the_cell's_moment_μB": 1, "moment_on_the_guest_μB": 0.41, "highest_filled_orbital": {"eV": 0.01, "percent_on_the_guest": 15}, "lowest_empty_orbital": {"eV": 1.79, "percent_on_the_guest": 40}}, "+1": {"nearest_atoms_Å": {"O": [2.25, 2.26, 2.29, 2.45, 2.78], "Te": [2.67, 2.71]}, "largest_move_of_a_host_atom_Å": 0.37, "the_cell's_moment_μB": 0, "highest_filled_orbital": {"eV": 0.06, "percent_on_the_guest": 19}, "lowest_empty_orbital": {"eV": 4.39, "percent_on_the_guest": 5}}, "-1": {"nearest_atoms_Å": {"O": [2.2, 2.54, 2.57, 2.58, 2.73], "Te": [2.54]}, "largest_move_of_a_host_atom_Å": 0.82, "the_cell's_moment_μB": 0, "highest_filled_orbital": {"eV": 1.3, "percent_on_the_guest": 16}, "lowest_empty_orbital": {"eV": 4.18, "percent_on_the_guest": 1}}}}, "DD-RSH-CAM": {"moments_and_shares": "Hirshfeld's and Voronoi's, in our DFT code", "by_charge": {"+3": {"nearest_atoms_Å": {"O": [1.94, 1.96, 1.97], "Te": [2.57]}, "largest_move_of_a_host_atom_Å": 0.46, "the_cell's_moment_μB": 0, "highest_filled_orbital": {"eV": -0.13, "percent_on_the_guest": 0}, "lowest_empty_orbital": {"eV": 2.02, "percent_on_the_guest": 33}}, "+2": {"nearest_atoms_Å": {"O": [2.03, 2.04, 2.09], "Te": [2.65]}, "largest_move_of_a_host_atom_Å": 0.47, "the_cell's_moment_μB": 1, "moment_on_the_guest_μB": 0.46, "highest_filled_orbital": {"eV": -0.14, "percent_on_the_guest": 1}, "lowest_empty_orbital": {"eV": 2.76, "percent_on_the_guest": 44}}, "+1": {"nearest_atoms_Å": {"O": [2.25, 2.27, 2.29, 2.46, 2.77], "Te": [2.68, 2.72]}, "largest_move_of_a_host_atom_Å": 0.38, "the_cell's_moment_μB": 0, "highest_filled_orbital": {"eV": -0.09, "percent_on_the_guest": 6}, "lowest_empty_orbital": {"eV": 5.2, "percent_on_the_guest": 6}}, "-1": {"nearest_atoms_Å": {"O": [2.21, 2.52, 2.56, 2.56, 2.72], "Te": [2.56]}, "largest_move_of_a_host_atom_Å": 0.84, "the_cell's_moment_μB": 0, "highest_filled_orbital": {"eV": 1.26, "percent_on_the_guest": 14}, "lowest_empty_orbital": {"eV": 4.94, "percent_on_the_guest": 1}}}}}, "structure": {"host": {"relaxed_in": "r²SCAN", "relaxed_by": "our DFT code", "cell": {"a": 4.844, "c": 7.703}, "sites": [["Te", "4a", 0.0299, 0.0299, 0], ["O", "8b", 0.1388, 0.2619, 0.1841]], "starting_structure": "a measured one from the Crystallography Open Database"}, "defect_in_r²SCAN": {"supercell_vectors_Å": [[-9.689, 0.0, 0.0], [0.0, -9.689, 0.0], [-4.844, -4.844, 7.703]], "the_16_nearest_atoms_from_the_guest_by_charge_Å": {"+3": [["O", 1.63, 0.92, 0.64], ["O", 0.61, -1.7, 0.89], ["O", -1.41, -1.2, -0.8], ["Te", -0.09, 2.55, -0.37], ["O", -1.23, 1.19, 2.16], ["O", -0.8, 0.77, -2.61], ["Te", 0.12, -3.07, -0.36], ["Te", 2.53, -0.25, 1.9], ["O", 1.06, -2.37, -1.83], ["Te", -2.78, -0.29, 1.68], ["O", -3.19, 0.92, 0.29], ["Te", -2.51, -0.55, -2.25], ["Te", 2.54, -0.59, -2.28], ["O", 1.1, 2.85, -1.74], ["O", 1.28, 0.13, 3.28], ["O", 0.42, 3.5, 1.13]], "+2": [["O", -1.41, -1.33, -0.74], ["O", 1.74, 0.95, 0.63], ["O", 0.67, -1.69, 1.11], ["Te", -0.07, 2.6, -0.21], ["O", -0.76, 0.69, -2.53], ["O", -1.19, 1.22, 2.29], ["O", 1.15, -2.29, -1.64], ["Te", 0.22, -3.04, -0.18], ["Te", 2.52, -0.21, 1.92], ["Te", -2.69, -0.28, 1.79], ["O", -3.12, 0.93, 0.41], ["Te", -2.48, -0.61, -2.14], ["Te", 2.57, -0.58, -2.14], ["O", 1.12, 2.9, -1.6], ["O", 1.32, 0.19, 3.33], ["O", 3.59, -1.09, -0.66]], "+1": [["O", -0.68, -1.38, -1.65], ["O", -0.98, 1.23, 1.63], ["O", 1.32, -1.83, 0.32], ["O", 2.27, 0.74, -0.54], ["Te", 0.58, 2.32, -1.16], ["Te", -2.43, -0.49, 1.03], ["O", 1.62, 0.17, 2.24], ["O", -2.81, 0.67, -0.41], ["Te", 2.92, -0.26, 0.92], ["Te", 0.76, -2.99, -1.05], ["Te", 0.31, 1.85, 2.83], ["O", 1.1, 3.27, 0.37], ["O", -0.23, 0.68, -3.4], ["Te", -1.86, -0.65, -2.91], ["O", 1.81, -2.35, -2.49], ["O", -1.23, -1.63, 3.29]], "-1": [["O", -0.69, -1.89, -0.91], ["O", 1.2, -1.95, 1.01], ["Te", 1.13, 2.25, -0.25], ["O", -0.83, 0.73, 2.34], ["O", 2.61, 0.39, 0.25], ["O", -2.65, 0.29, 0.43], ["O", -0.16, 0.02, -2.76], ["Te", -2.11, -0.88, 1.8], ["Te", -1.83, -1.14, -2.23], ["Te", 0.74, -3.34, -0.2], ["Te", 2.93, -0.78, 1.67], ["O", 1.74, 2.01, -2.26], ["O", 1.74, -0.24, 3.02], ["O", 1.02, 2.78, 1.85], ["O", -0.59, 3.43, -0.66], ["O", 1.87, -2.82, -1.63]]}}}, "notes": {"on all the methods": ["Charges from +3 to −1 were calculated, in a supercell of 48 atoms whose images lie 9.7 Å apart. There, at one mean-value k-point, away from Γ, VASP relaxed 141 defect structures with PBEsol, and then, with r²SCAN, the best at each charge that the defect held. A relaxation stops, often at its first step in the second functional, once it is predicted to gain under 4 meV more in the first or 8 meV in the second (16 after its first step), and that gain is counted. One that runs out of steps may have up to 50 meV left. The size correction (after Kumagai and Oba) uses a static permittivity of 19 to 24 by axis. Of the structures in PBEsol, 112 began from random places, at charges of +3, +2, +1, 0 and −1, and seven of these came to no usable end. An earlier best structure at each such charge was also relaxed further in PBEsol, towards a tolerance of 0.2 meV. Where PBEsol left other forms near the best there, the lowest few were relaxed in r²SCAN too. Last, five in PBEsol began from the best structure of a nearby charge. That stage found no clearly lower state that is counted. Since the first supercell's size can decide between close structures, five more of them, at charges of +3 and +2, were relaxed in r²SCAN in a larger one too. No clearly lower state came of that.", "Only its likeliest places and some random ones were calculated, so a lower one may have been missed.", "A guest that takes a host atom's site, and leaves that atom between the others, can count as this defect too, but the search often misses such forms. The values aren't compared with those of the two as separate defects, which may cost less.", "Only the nearest neighbours are listed, so longer bonds may be left out.", "Every value leaves out spin–orbit coupling, which in r²SCAN narrows the host's gap by 0.09 eV (3%).", "The host was relaxed with its symmetry kept. On a coarser k-mesh that both codes took, VASP's gap with the supercell's PAW files differs from our DFT code's in HSE06 by +0.014 eV (+0.3%), and in DD-RSH-CAM by −0.061 eV (−1.2%). The conduction-band bottom is set by our DFT code's gap, so depths below it from VASP's cells would change by as much against VASP's own.", "DD-RSH-CAM's share of exact exchange comes from the electronic permittivity in r²SCAN, and wasn't made self-consistent. Fitted to the screening in the random-phase approximation on r²SCAN's bands, its inverse range is 1.34 Å⁻¹.", "The search can still miss a lower structure. In 91 settled defects of a random sample, twelve further random starting structures at each charge that they held lowered the least energy at some Fermi level by over 0.1 eV in 11, in r²SCAN's first supercell. The median of those falls was 0.4 eV (17% of the gap), and the largest 1.9 eV. Counting unstable charges too, 27 of 424 states fell by over 0.1 eV. This record's search had one more round than was tested there, and how often that still misses a structure wasn't measured.", "To scale any error here, 0.1 eV is 2.4% of this crystal's gap in HSE06. The tests and other runs of ours that the methods' notes cite mostly used earlier builds of the programs."], "on r²SCAN": ["Aligned by the mean electrostatic potential, HSE06's valence-band top lies 0.56 eV below r²SCAN's, and its conduction-band bottom 0.20 eV above r²SCAN's, whose gap is 3.41 eV with the supercell's settings. Unless it is said below, a deep level stays put while those edges move, so its depth changes by that edge's shift.", "With r²SCAN, VASP also relaxed the states that are stable or nearly so in a larger supercell, of 96 atoms whose images lie 12.4 Å apart, and corrected them likewise. That changed their energies by +0.08 eV at +3, −0.04 eV at +2, −0.06 eV at +1, −0.19 eV at 0 and −0.37 eV at −1. The results include those changes, while the structures and the relaxation that follows a capture are the first cell's. Any other charge takes the change of the nearest one that was repeated. Counting from the valence-band top, the first cell alone gave (+3/+2) at 0.58 eV; (+2/+1) at 0.81 eV; (+1/−1) at 2.86 eV. A still larger cell might move (+3/+2) and (+1/−1) by up to as much again, either way.", "The level (+1/−1) takes more than one electron at once (negative U), and there the charge 0 lies 0.50 eV higher.", "At a charge of +1, it has 4 O at 2.26 to 2.45 Å and 2 Te at 2.67 Å. At a charge of +2, with one unpaired electron and 70% of the atoms' spin on one Ag and two O, it has 3 O at 2.07 to 2.13 Å. At a charge of +3, it has 3 O at 1.98 to 2.02 Å. At a charge of −1, it has 4 O at 2.21 to 2.65 Å and 1 Te at 2.54 Å, and one Te atom has moved 0.8 Å away from it.", "At a charge of +2 the defect can capture an electron from the conduction-band bottom, which frees 3.37 eV. The atoms then move, by 12.7 amu^½ Å in mass-weighted distance, and give 1.09 eV to phonons, so the emission peaks at 2.28 eV. Of that relaxation, 0.29 eV is the correction for the cell's size, mostly for the ions' polarisation beyond it. The motion and its forces are only those within the cell. Any error in HSE06's gap passes into these energies. So this capture's relaxation probably includes a step from one well to another, which one pair of parabolas doesn't describe, and no phonon energy, Huang–Rhys factor, barrier or width is given. This isn't the light of a transition within Ag's own d or f shells, which wasn't calculated. The electron is taken from its band's edge, though by this method it first traps itself in this crystal, by 0.48 eV, which would lower the zero-phonon line by as much. In our tests of an earlier version of this method in GaN, emission peaks were 0.15 to 0.9 eV too low, or 4 to 26% of its gap.", "At a charge of −1 at least one starting structure didn't settle, or moved atoms too far out for this cell, and is left out. Where Ag has a partly filled d or f shell, its levels are less sure, since r²SCAN misplaces such a shell.", "With the Fermi level less than 0.44 eV above the valence-band top its energy is below zero, so it would form until it had pushed the Fermi level back.", "The size correction reaches 1.5 eV in the first supercell, so the energy at a charge of +3 is less sure. The level (+3/+2) lies inside r²SCAN's own valence band, and would leave the gap if it moved with that edge to HSE06's. By this method, the last hole at a charge of +3 is bound hardly more deeply, if at all, than one that traps itself in the perfect crystal, which gains 0.35 eV with its self-interaction avoided. So it may belong or pass to the host, and that charge may not be stable. HSE06 often makes so wide a gap too narrow, by a few tenths of an eV or, in the widest, by over 2 eV, so levels may lie further from one edge or both than is given, and one just inside the true gap may be missed. The edges' error also passes into the formation energies of charged states, and of those with a shallow or localised carrier.", "The chemical potentials rest on energies at 0 K in r²SCAN, by our DFT code, of the elements, the host and any competing phases, each relaxed within its symmetry and searched for lower magnetic states in small cells. Those phases were picked from lists of known and predicted crystals by earlier calculations and learned potentials' estimates, so one may have been missed. Unmeasured cells that seem to be only the host with a little of the guest weren't counted."], "on HSE06": ["Our DFT code then relaxed the perfect cell and five of the defect's structures in HSE06, on the same lattice. The perfect cell's atoms moved by up to 0.02 Å, which gained 0.09 eV, and the defect's structures were given the same moves beforehand. The valence-band top and the gap of 4.20 eV are HSE06's by our DFT code for the crystal's own cell, whose atoms were relaxed likewise, but on a k-mesh and with its symmetry kept. That widened the gap by 0.03 eV.", "At each structure's end our DFT code searched for a lower electronic state, with the net spin free. The atoms were held in that search, so it can miss a state that is lower only once they have moved. For the states that count it found none more than 0.03 eV lower.", "With r²SCAN, VASP also relaxed the states that are stable or nearly so in a larger supercell, of 96 atoms whose images lie 12.4 Å apart, and corrected them likewise. That changed their energies by +0.08 eV at +3, −0.04 eV at +2, −0.06 eV at +1, −0.19 eV at 0 and −0.37 eV at −1. HSE06 wasn't run in that cell, and its energies at those charges are given the same changes. A still larger cell might move a level by up to as much again, either way. Any other charge takes the change of the nearest one that was repeated.", "As the Fermi level rises through the gap, the defect's charge goes from +3 to +2, then +1, then −1. (+3/+2) lies 0.10 eV above the valence-band top and 4.10 eV below the conduction-band bottom. (+2/+1) lies 0.52 eV above the valence-band top and 3.67 eV below the conduction-band bottom. (+1/−1) lies 2.63 eV above the valence-band top and 1.57 eV below the conduction-band bottom. It takes more than one electron at once (negative U), and there the charge 0 lies 0.60 eV higher.", "Counting from the valence-band top, the study from r²SCAN's energies, in HSE06's gap of 4.17 eV on r²SCAN's structure, has (+3/+2) at 0.46 eV; (+2/+1) at 0.80 eV; (+1/−1) at 2.71 eV.", "At a charge of +1, it has 4 O at 2.25 to 2.45 Å and 2 Te at 2.67 to 2.71 Å. At a charge of +2, with one unpaired electron and 57% of the atoms' spin on one Ag and one O, it has 3 O at 2.05 to 2.11 Å. At a charge of +3, it has 3 O at 1.95 to 1.99 Å. At a charge of −1, it has 4 O at 2.20 to 2.58 Å and 1 Te at 2.54 Å, and one Te atom has moved 0.8 Å away from it.", "The defect's own relaxation in HSE06 gained 0.05 eV at +3, 0.03 eV at +2, 0.02 eV at +1, 0.04 eV at 0 and 0.11 eV at −1.", "At a charge of +2 the defect can capture an electron from the conduction-band bottom, which frees 3.67 eV. The atoms then move, by 12.6 amu^½ Å in mass-weighted distance, and give 1.21 eV to phonons, so the emission peaks at 2.46 eV. Of that relaxation, 0.31 eV is the correction for the cell's size, mostly for the ions' polarisation beyond it. The motion and its forces are only those within the cell. Any error in HSE06's gap passes into these energies. So this capture's relaxation probably includes a step from one well to another, which one pair of parabolas doesn't describe, and no phonon energy, Huang–Rhys factor, barrier or width is given. This isn't the light of a transition within Ag's own d or f shells, which wasn't calculated. This hybrid's light, as it's calculated here, wasn't checked against measurement.", "At a charge of −1 at least one starting structure didn't settle, or moved atoms too far out for this cell, and is left out. Where Ag has a partly filled d or f shell, its levels are less sure, since its starting structures and spins come from semilocal functionals, and a hybrid too can misplace such a shell. That near the valence-band top, and at so high a charge, (+3/+2) may not lie in the gap at all, given the error of the correction for the cell's size.", "In the study in r²SCAN, the last hole at a charge of +3 is bound hardly more deeply, if at all, than one that traps itself in the perfect crystal, which gains 0.35 eV with its self-interaction avoided. So it may belong or pass to the host, and that charge may not be stable. HSE06 often makes so wide a gap too narrow, by a few tenths of an eV or, in the widest, by over 2 eV, so levels may lie further from one edge or both than is given, and one just inside the true gap may be missed."], "on DD-RSH-CAM": ["Our DFT code then relaxed the perfect cell and five of the defect's structures in DD-RSH-CAM, on the same lattice. The perfect cell's atoms moved by up to 0.05 Å, which gained 0.74 eV, and the defect's structures were given the same moves beforehand. The valence-band top and the gap of 4.97 eV are DD-RSH-CAM's by our DFT code for the crystal's own cell, whose atoms were relaxed likewise, but on a k-mesh and with its symmetry kept. That widened the gap by 0.08 eV. DD-RSH-CAM's share of exact exchange falls from 100% at short range to 20% at long range, which is the inverse of the crystal's electronic permittivity, and is half way between at 0.4 Å.", "At each structure's end our DFT code searched for a lower electronic state, with the net spin free. The atoms were held in that search, so it can miss a state that is lower only once they have moved. For the states that count it found none more than 0.03 eV lower.", "With r²SCAN, VASP also relaxed the states that are stable or nearly so in a larger supercell, of 96 atoms whose images lie 12.4 Å apart, and corrected them likewise. That changed their energies by +0.08 eV at +3, −0.04 eV at +2, −0.06 eV at +1, −0.19 eV at 0 and −0.37 eV at −1. DD-RSH-CAM wasn't run in that cell, and its energies at those charges are given the same changes. A still larger cell might move a level by up to as much again, either way. Any other charge takes the change of the nearest one that was repeated.", "As the Fermi level rises through the gap, the defect's charge goes from +3 to +2, then +1, then −1. (+3/+2) lies 0.13 eV above the valence-band top and 4.84 eV below the conduction-band bottom. (+2/+1) lies 0.72 eV above the valence-band top and 4.25 eV below the conduction-band bottom. (+1/−1) lies 3.14 eV above the valence-band top and 1.83 eV below the conduction-band bottom. It takes more than one electron at once (negative U), and there the charge 0 lies 0.66 eV higher.", "Counting from the valence-band top, the study from r²SCAN's energies, in HSE06's gap of 4.2 eV, has (+3/+2) at 0.46 eV; (+2/+1) at 0.80 eV; (+1/−1) at 2.71 eV. That puts (+3/+2) 3.71 eV, (+2/+1) 3.37 eV and (+1/−1) 1.46 eV below HSE06's conduction-band bottom.", "At a charge of +1, it has 4 O at 2.25 to 2.46 Å and 2 Te at 2.68 to 2.72 Å. At a charge of +2, with one unpaired electron and 45% of the atoms' spin on one Ag, it has 3 O at 2.03 to 2.09 Å. At a charge of +3, it has 3 O at 1.94 to 1.97 Å. At a charge of −1, it has 4 O at 2.21 to 2.56 Å and 1 Te at 2.56 Å, and one Te atom has moved 0.8 Å away from it.", "The defect's own relaxation in DD-RSH-CAM gained 0.12 eV at +3, 0.06 eV at +2, 0.03 eV at +1, 0.09 eV at 0 and 0.22 eV at −1.", "At a charge of +2 the defect can capture an electron from the conduction-band bottom, which frees 4.25 eV. The atoms then move, by 12.5 amu^½ Å in mass-weighted distance, and give 1.42 eV to phonons, so the emission peaks at 2.83 eV. Of that relaxation, 0.34 eV is the correction for the cell's size, mostly for the ions' polarisation beyond it. The motion and its forces are only those within the cell. Any error in DD-RSH-CAM's gap passes into these energies. So this capture's relaxation probably includes a step from one well to another, which one pair of parabolas doesn't describe, and no phonon energy, Huang–Rhys factor, barrier or width is given. This isn't the light of a transition within Ag's own d or f shells, which wasn't calculated. This hybrid's light, as it's calculated here, wasn't checked against measurement.", "At a charge of −1 at least one starting structure didn't settle, or moved atoms too far out for this cell, and is left out. Where Ag has a partly filled d or f shell, its levels are less sure, since its starting structures and spins come from semilocal functionals, and a hybrid too can misplace such a shell. That near the valence-band top, and at so high a charge, (+3/+2) may not lie in the gap at all, given the error of the correction for the cell's size.", "In the study in r²SCAN, the last hole at a charge of +3 is bound hardly more deeply, if at all, than one that traps itself in the perfect crystal, which gains 0.35 eV with its self-interaction avoided. So it may belong or pass to the host, and that charge may not be stable. In our tests on oxides of Zn, Cd or main-group metals, DD-RSH-CAM's gap was usually wider than the measured one, in nine of them by 0.7 eV on average. So this gap may be too wide, and levels may lie nearer one edge or both than is given."]}, "run_times": ["HSE06 single point, with a search for lower states, in our DFT code, 2 runs (48 to 49 atoms): 105 to 151 s each on 8 vCPUs (AMD EPYC).", "HSE06 relaxation, with a search for lower states, in our DFT code, 6 runs (48 to 49 atoms): 140 to 1,990 s each on 8 vCPUs (AMD EPYC, Intel Xeon).", "HSE06 band edges of the host in our DFT code (12 atoms): 13 s on 16 vCPUs (AMD EPYC).", "HSE06 relaxation of the host's own cell in our DFT code (12 atoms): 64 s on 8 vCPUs (Intel Xeon).", "HSE06 band edges of the host in our DFT code (12 atoms): 73 s on 8 vCPUs (Intel Xeon).", "DD-RSH-CAM single point, with a search for lower states, in our DFT code, 2 runs (48 to 49 atoms): 95 to 201 s each on 8 vCPUs (AMD EPYC).", "DD-RSH-CAM relaxation, with a search for lower states, in our DFT code, 6 runs (48 to 49 atoms): 189 to 2,262 s each on 8 vCPUs (AMD EPYC, Intel Xeon).", "DD-RSH-CAM band edges of the host in our DFT code (12 atoms): 32 s on 16 vCPUs (AMD EPYC).", "DD-RSH-CAM relaxation of the host's own cell in our DFT code (12 atoms): 380 s on 8 vCPUs (Intel Xeon).", "DD-RSH-CAM band edges of the host in our DFT code (12 atoms): 66 s on 8 vCPUs (AMD EPYC).", "HSE06 single point of a reference in our DFT code (1 atoms): 16 s on 8 vCPUs (AMD EPYC).", "r²SCAN single point, with a search for lower states, in our DFT code, 5 runs (48 to 49 atoms): 30 to 94 s each on 8 vCPUs (AMD EPYC, Intel Xeon).", "r²SCAN single point of a reference in our DFT code (1 atoms): 4 s on 8 vCPUs (AMD EPYC).", "G₀W₀ of the host in our DFT code (12 atoms): 9 s on 16 vCPUs (AMD EPYC).", "G₀W₀ of a doped supercell in our DFT code, 3 runs (49 atoms): 28 to 90 s each on 16 vCPUs (AMD EPYC, Intel Xeon)."]}